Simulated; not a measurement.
{"formula": "CdC2O4·3H2O", "space_group": "P-1", "property": "effective masses", "method": {"name": "r²SCAN+rVV10 without spin–orbit coupling or phonons, as the bare bands' conductivity masses, averaged over each edge's carriers at 300 K", "program": "The DFT code and BoltzTraP2 26.3.1"}, "notes": ["A carrier's mass is the harmonic mean over directions.", "The distance to the next band is the least at one k-point, among the states within 0.1 eV of the edge.", "Coordinates of k are in the reciprocal axes of the conventional cell.", "The remaining notes are on the crystal's structure and ground state.", "The gap in r²SCAN+rVV10 is typically 20 to 30% too narrow, by our tests."], "caution": "Some of these results are doubtful; see the notes after them.", "values": {"electron_mass_mₑ": 8.4, "electron_masses_by_direction_mₑ": {"at 21° from the normal to the bc plane": 4.3, "at 12° from [101]": 10, "at 7° from the normal to the ac plane": 35}, "electron_mass_within_layers_mₑ": 6.1, "electron_density_of_states_mass_mₑ": 11, "effective_density_of_conduction_states_at_300_K_per_cm3": 9.2e+20, "conduction_bottom_at": "near k = (0.11, 0.43, 0.25)", "distance_to_the_next_conduction_band_eV": 0.07, "hole_mass_mₑ": 6.0, "hole_masses_by_direction_mₑ": {"at 4° from [101]": 3.1, "at 24° from [11−1]": 8.9, "at 17° from the normal to the ac plane": 15}, "hole_mass_within_layers_mₑ": 4.6, "hole_density_of_states_mass_mₑ": 12, "effective_density_of_valence_states_at_300_K_per_cm3": 1e+21, "valence_top_at": "near k = (−0.15, 0.21, 0.4)", "distance_to_the_next_valence_band_eV": 0.0}, "structure": {"cell": {"a": 5.98, "b": 6.501, "c": 8.352, "alpha": 74.54, "beta": 73.57, "gamma": 80.73}, "sites": [["Cd", "2i", 0.0497, 0.2978, 0.2049], ["H", "2i", 0.0379, 0.8887, 0.1444], ["H", "2i", 0.2405, 0.0094, 0.5678], ["H", "2i", 0.2815, 0.9023, 0.1683], ["H", "2i", 0.388, 0.7619, 0.4148], ["H", "2i", 0.3968, 0.8386, 0.6808], ["H", "2i", 0.3986, 0.304, 0.7219], ["C", "2i", 0.0593, 0.3961, 0.5486], ["C", "2i", 0.4325, 0.584, 0.9414], ["O", "2i", 0.0875, 0.3937, 0.6928], ["O", "2i", 0.1183, 0.2424, 0.4771], ["O", "2i", 0.1581, 0.9867, 0.1135], ["O", "2i", 0.2214, 0.5566, 0.9622], ["O", "2i", 0.2867, 0.8551, 0.6087], ["O", "2i", 0.4318, 0.7232, 0.3034], ["O", "2i", 0.459, 0.2673, 0.1641]], "relaxed_in": "r²SCAN+rVV10", "starting_structure": "a calculated one from the Materials Project"}, "ground_state": {"method": "r²SCAN+rVV10", "program": "dft", "energy_above_hull_meV_per_atom": 37, "magnetic_order": "none"}, "notes_on_the_results": {"notes": ["HSE06 puts the valence top at Γ, so the holes' masses may differ from these.", "The remaining notes are on the crystal's structure and ground state.", "The crystal's relaxation began in space group P1 with 32 atoms in the primitive cell, and ended within 0.03 Å of the higher symmetry of space group P-1."], "on_the_method": {"known_error": "We have no test on bands as narrow as its electrons' and holes', whose masses depend strongly on the functional, and whose real carriers often hop as small polarons."}}, "run_times": {"this_property": ["r²SCAN+rVV10 single point with band energies, 6 runs (32 atoms, 40 k-points): from 8 s (bands at 2 k-points) to 24 s (bands at 320 k-points) on 16 vCPUs (AMD EPYC), summing to 1.8 min.", "BoltzTraP2, band interpolation and Boltzmann transport (32 atoms, 6 bands, 629 irreducible k-points): 10 s on 4 vCPUs (AMD EPYC).", "Together these used 29 vCPU-minutes."]}}